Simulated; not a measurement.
{"material": "amorphous Ge₁₄As₈Te₇₈", "nominal_atomic_percent": {"As": 8.0, "Ge": 14.0, "Te": 78.0}, "how_its_cells_were_made": "A learned potential (a NEP) cooled 6 melts of about 100 atoms (starting temperature 1200 K) at 0.7 K/ps, under 0.3 GPa, and another, PET-MAD, annealed them. VASP, in r²SCAN+rVV10 without spin, then relaxed each glass's atoms and volume at 0 K. The melts were cooled under a load, which was chosen to bring six trial glasses near their measured densities. So fast a quench leaves more disorder than a real glass has, and the composition may really crystallise or unmix.", "cell": "Number 1 of 6. One cell's values scatter about the glass's.", "atoms_in_the_cell": {"As": 8, "Ge": 14, "Te": 78}, "structure": {"method": "A learned potential's quench, last relaxed in r²SCAN+rVV10 by our DFT code.", "cubic_cell_side_angstrom": 15.237, "positions_angstrom": {"As": [[3.0, 7.22, 7.33], [4.79, 13.33, 9.5], [1.56, 11.66, 0.3], [14.28, 11.74, 0.4], [14.04, 9.65, 14.21], [8.7, 1.33, 8.06], [1.38, 13.1, 3.6], [5.15, 4.83, 4.99]], "Ge": [[11.72, 14.17, 1.91], [4.15, 14.11, 0.81], [12.47, 6.49, 5.87], [3.92, 1.52, 11.09], [6.87, 3.34, 12.5], [6.6, 10.86, 11.87], [14.96, 4.86, 3.23], [9.33, 9.02, 9.64], [13.02, 1.7, 3.79], [10.2, 5.97, 12.51], [7.27, 10.52, 3.18], [6.79, 6.88, 2.84], [4.72, 3.81, 2.68], [4.72, 5.99, 10.13]], "Te": [[11.9, 1.61, 13.65], [3.69, 1.27, 7.49], [1.85, 14.15, 14.78], [15.16, 1.67, 10.75], [6.48, 0.99, 11.31], [13.61, 9.48, 8.53], [1.52, 10.83, 4.95], [2.26, 4.92, 6.32], [2.4, 7.25, 10.02], [12.68, 5.03, 12.53], [13.32, 7.23, 10.59], [13.04, 10.81, 12.03], [3.98, 11.02, 6.2], [14.06, 0.0, 2.1], [3.38, 3.42, 9.27], [13.69, 6.3, 14.86], [1.41, 14.84, 5.57], [9.0, 11.88, 12.27], [1.66, 10.4, 13.19], [5.12, 8.04, 4.5], [8.62, 2.89, 14.47], [11.19, 3.15, 2.59], [9.31, 6.89, 8.13], [5.83, 0.81, 0.1], [9.94, 14.92, 13.2], [2.58, 7.89, 15.09], [12.58, 5.97, 3.26], [10.29, 7.94, 5.8], [10.25, 1.67, 10.14], [8.75, 12.88, 9.57], [9.98, 2.37, 6.0], [14.9, 3.01, 5.01], [9.83, 0.68, 2.06], [7.34, 3.62, 8.04], [0.59, 3.98, 0.91], [11.14, 14.34, 9.3], [5.85, 2.4, 5.96], [7.41, 10.13, 5.8], [5.53, 6.77, 7.69], [6.41, 1.74, 2.6], [5.75, 9.05, 13.56], [14.04, 0.08, 12.68], [12.41, 4.49, 7.65], [7.79, 5.04, 4.37], [3.84, 14.08, 3.43], [8.76, 4.46, 10.81], [5.52, 5.61, 0.93], [4.78, 10.18, 2.38], [8.21, 12.9, 2.49], [2.68, 2.2, 13.25], [3.47, 11.15, 8.91], [8.97, 12.45, 6.28], [14.43, 8.24, 6.16], [0.42, 8.13, 1.58], [8.67, 8.58, 2.05], [14.64, 5.44, 8.95], [11.04, 10.84, 8.69], [4.26, 4.57, 12.98], [6.81, 9.87, 9.45], [6.46, 6.84, 12.07], [11.83, 8.53, 0.01], [13.89, 0.94, 8.31], [13.98, 10.86, 2.85], [1.51, 6.63, 3.92], [11.52, 13.09, 14.66], [4.73, 12.66, 12.05], [0.19, 12.25, 11.65], [9.76, 10.98, 0.11], [2.52, 2.46, 2.15], [5.34, 11.88, 0.07], [11.81, 0.31, 5.67], [9.06, 5.59, 14.84], [14.93, 13.75, 7.5], [2.6, 14.75, 10.02], [10.03, 8.61, 12.15], [11.46, 12.02, 3.4], [7.29, 14.06, 4.87], [1.76, 6.24, 13.03]]}}, "density": {"method": "The volume that VASP's r²SCAN+rVV10 gave after the learned potential's quench.", "known_error": "It was about 4% under the measured density in 32 chalcogenide glasses and films.", "g_per_cm3": 5.43}, "thermal_conductivity": {"method": "Calculated by the harmonic theory of Allen and Feldman, in r²SCAN+rVV10 without spin, by our plane-wave PAW DFT code. That relaxed the cell's atoms again at its volume, to 0.003 eV/Å, and found its force constants by perturbation theory, at 300 eV and Γ. They were interpolated to 4×4×4 wavevectors. The long-ranged forces of the Born charges are left out in this cell, where the filled and empty levels at that k-point, which may be a defect's, lie within 0.5 eV, and the levels there are smeared by 0.05 eV. A mode's diffusivity sums its couplings to the others by the heat flux, and we gave that sum's delta function a Gaussian's standard deviation of 0.27 meV, which is four spacings of the lower half of the modes. The modes have Bose–Einstein statistics, and the structure is frozen at every temperature. Anharmonicity, the long free paths of sound waves, any electrons' heat and a film's interfaces are left out.", "known_error": "It usually reads low, and it failed its check on changes. For about 35 chalcogenide glasses and films at room temperature, it gave a median of about 0.75 of the measured value, and 0.6 to 1.15 for eight in ten. Most bulk selenides read about 0.7, as did Ge₂Sb₂Te₅, the best-measured film, while one laboratory's films and two Te-rich glasses mostly read high. It followed the changes among bulk Ge–Ga–Se glasses, but among like tellurides it did worse than assuming none. Other temperatures are unchecked, and many such glasses soften or crystallise below 600 K.", "at_300_k_w_per_m_k": 0.124, "along_x_y_and_z_at_300_k_w_per_m_k": [0.117, 0.132, 0.124], "by_temperature_w_per_m_k": {"100 K": 0.118, "150 K": 0.122, "200 K": 0.123, "250 K": 0.124, "300 K": 0.124, "400 K": 0.124, "500 K": 0.125, "600 K": 0.125}}, "run_times": ["r²SCAN+rVV10 relaxation, perturbation theory and Allen–Feldman sums in our DFT code (100 atoms): 3,119 s on 16 vCPUs (AMD EPYC)."]}